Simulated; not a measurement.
{"formula": "CrSb2", "space_group": "Pnnm", "property": "plasma frequency and Fermi velocity", "method": {"name": "r²SCAN", "program": "The DFT code and BoltzTraP2 26.3.1", "known_error": "In our tests on 28 metals, its plasma frequencies missed the measured ones by 13% in the median and were mostly too high, most of all in the magnets Fe and FeSn, at 1.7 and 2.6 times the measured."}, "notes": ["BoltzTraP2 interpolated the bands from 588 irreducible k-points. The sums over the Fermi surface are at 300 K, without spin–orbit coupling, averaged over magnetic domains. The plasma frequency is Drude's, unscreened. All electrons are taken to have one mean free path λ, which isn't calculated. Correlations that make electrons heavier are left out.", "These are the figures of the magnetic order that is given, and can change much with that order.", "The remaining notes are on the crystal's structure and ground state.", "r²SCAN puts the magnetic metals Cr, Fe and Co too low in energy beside many of their compounds, so one that has been made can seem unstable, most of all where that element is among its competing phases.", "r²SCAN can give a metal moments that are too large, or that the real one lacks, and can choose the wrong order.", "r²SCAN's large moments on Cr made several metals' volumes over 5% too large in our tests."], "caution": "Some of these results are doubtful; see the notes after them.", "values": {"plasma_frequency_eV": 1.43, "rms_fermi_velocity_1e5_m_per_s": 2.7, "resistivity_times_mean_free_path_1e-16_ohm_m2": 76.4, "lowest_plasma_frequency_eV": 0.88, "highest_plasma_frequency_eV": 1.94, "resistivity_times_mean_free_path_along_best_axis_1e-16_ohm_m2": 52.0, "resistivity_times_mean_free_path_along_worst_axis_1e-16_ohm_m2": 128}, "structure": {"cell": {"a": 6.085, "b": 6.952, "c": 3.323}, "sites": [["Cr", "2a", 0, 0, 0], ["Sb", "4g", 0.1767, 0.3648, 0]], "relaxed_in": "r²SCAN", "starting_structure": "a measured one from the Crystallography Open Database"}, "measured": ["The measured band gap is 0.1 eV, at an unstated temperature, taken here to be of the form with space group Pnnm (quoted by Linnemann et al., arXiv:2407.17136, 2024).", "A measured gap includes the effects of vibrations and of spin–orbit coupling, which usually narrow it, and an optical one is lower again by the exciton's binding. Where the gap is indirect, a value that isn't said to be direct or indirect may be the lowest direct gap."], "ground_state": {"method": "r²SCAN", "program": "dft", "energy_above_hull_meV_per_atom": 16, "magnetic_order": "antiferromagnetic"}, "notes_on_the_results": {"notes": ["A gap has been measured in this crystal, though the bands that are used here have none. So it may really be no metal, and the results hold only for the calculated state.", "The plasma frequency is 1.94 eV along c, 1.26 along a and 0.88 along b, with a root mean square of 1.43.", "The resistivity times λ is 52.0 × 10⁻¹⁶ Ω m² along c, 82.0 along a and 128 along b, with a harmonic mean of 76.4.", "In this method it has few carriers, whose number rests on a slight overlap of the bands, so these figures are only rough.", "The remaining notes are on the crystal's structure and ground state.", "In its magnetic order, a distortion strains the crystal by up to 0.3% and shifts atoms by up to 0.02 Å, which is averaged out in the structure that is given."]}, "run_times": {"this_property": ["r²SCAN single point with band energies, 5 runs (12 atoms, 320 k-points, spin-polarised): from 39 s (bands at 224 k-points) to 82 s (bands at 320 k-points) on 16 vCPUs (AMD EPYC), summing to 5.1 min.", "BoltzTraP2, band interpolation and Boltzmann transport, 3 runs (12 atoms, 8 bands): from 4 s (88 irreducible k-points) to 5 s (588 irreducible k-points) on 4 vCPUs (AMD EPYC), summing to 13 s.", "Together these used 83 vCPU-minutes."]}}